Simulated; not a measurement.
{"formula": "Y3ZrN4", "space_group": "Cmmm", "property": "relaxed structure and formation energy", "method": {"name": "r²SCAN", "program": "dft", "known_error": "On compounds other than oxides and halides in our tests, it missed measured formation enthalpies by 0.06 eV per atom and volumes by 1.6% on average. Its competing phases and elements may have used any of our builds. Put on one zero, their energies agreed within 0.13 meV per atom in nine of ten, but about one magnetic run in fifty ended in another state."}, "notes": ["A learned potential took the relaxation's first steps, and DFT finished it. No distortion of lower symmetry was looked for, except any that an order of spins or orbitals brings, so the crystal may be unstable against one.", "The hull is built from a list of measured and predicted phases of these elements, in the same method. Most of those were relaxed by a learned potential and then loosely by DFT, which in a few left the potential's cell as it was.", "In our tests the cohesive energies of 22 transition metals missed by 0.4 eV per atom on average, and a compound carries its elements' errors in proportion.", "The states at the Fermi level are averaged over about 0.1 eV.", "A label such as Y1 counts that element's sites, in the structure's order.", "The formation energy is relative to hcp Y (ferromagnetic in r²SCAN, unlike the real metal; the moments lower that metal by about 40 meV per Y atom), ω-Zr (lower in r²SCAN than its usual form) and N₂ molecules.", "Our list of phases has no other structure of this formula, so none was compared."], "values": {"formation_energy_eV_per_atom": -1.97, "energy_above_hull_meV_per_atom": 6, "cohesive_energy_eV_per_atom": 6.62, "band_gap_eV": 0.0, "states_at_fermi_level_per_eV_per_atom": 0.15, "unenhanced_sommerfeld_coefficient_mJ_per_K2_per_mol_of_atoms": 0.35, "density_g_per_cm3": 6.21, "volume_Å3_per_atom": 13.83, "magnetic_order": "none", "dimensions_of_bonding": 3, "is_polar": false, "nearest_neighbours_Å": {"Zr–N": 2.31, "Y–N": 2.4}, "neighbours": {"Y1": "6 N (4 at 2.47 and 2 at 2.48 Å), 10 Y at 3.39 Å and 2 Zr at 3.40 Å [YN₆ octahedron, angles 87 to 93°]", "Y2": "6 N at 2.40 Å, 8 Y (6 at 3.39 and 2 at 3.40 Å) and 4 Zr at 3.39 Å [YN₆ octahedron, angles 86 to 94°]", "Zr": "6 N (2 at 2.31 and 4 at 2.34 Å), 2 Zr at 3.39 Å and 10 Y (8 at 3.39 and 2 at 3.40 Å) [ZrN₆ octahedron]", "N1": "2 Zr at 2.34 Å and 4 Y (2 at 2.40 and 2 at 2.47 Å)", "N2": "1 Zr at 2.31 Å and 5 Y (4 at 2.40 and 1 at 2.48 Å)"}, "lowest_mixture_of_other_formulas": [{"formula": "Y5ZrN6", "space_group": "C2/m", "share_of_atoms": 0.75, "formation_energy_eV_per_atom": -1.976, "structure_is_from": "Alexandria"}, {"formula": "YZrN2", "space_group": "R-3m", "share_of_atoms": 0.25, "formation_energy_eV_per_atom": -1.974, "structure_is_from": "Alexandria"}], "energy_above_that_mixture_meV_per_atom": 6}, "structure": {"cell": {"a": 6.807, "b": 9.591, "c": 3.39}, "sites": [["Y", "2a", 0, 0, 0], ["Y", "4f", 0.25, 0.25, 0.5], ["Zr", "2b", 0.5, 0, 0], ["N", "4h", 0.2637, 0, 0.5], ["N", "4i", 0, 0.2587, 0]], "relaxed_in": "r²SCAN", "before_relaxation": {"source": "a calculated one from the Alexandria database", "space_group": "Cmmm", "cell": {"a": 6.843, "b": 9.641, "c": 3.408}, "sites": [["Y", "2a", 0, 0, 0], ["Y", "4f", 0.25, 0.25, 0.5], ["Zr", "2b", 0.5, 0, 0], ["N", "4h", 0.2632, 0, 0.5], ["N", "4i", 0, 0.2581, 0]]}}, "notes_on_the_results": {"notes": ["Through its 6 N, Y1 shares edges with 10 Y and 2 Zr, and corners with 6 Zr. Through its 6 N, Y2 shares edges with 8 Y and 4 Zr, and corners with 6 Y (Y–N–Y 176°). Through its 6 N, Zr shares edges with 10 Y and 2 Zr, and corners with 6 Y.", "The relaxed crystal is itself among the listed phases, one from Alexandria.", "No lower state came from starting with parallel spins."]}, "run_times": {"relaxation_and_ground_state": ["The learned potential PET-MAD, first guess at the structure, which DFT may not use (8 atoms): 12 s on 4 vCPUs (Intel Xeon).", "r²SCAN single point, 5 runs (8 atoms): from 5 s (105 k-points, spin-polarised) to 31 s (768 k-points) on 4 vCPUs, summing to 64 s.", "r²SCAN relaxation, 2 runs (8 atoms): 6 s (336 k-points, 6 steps) and 8 s (768 k-points, 4 steps) on 16 vCPUs (AMD EPYC).", "r²SCAN single point with band energies (8 atoms, 384 k-points, bands at 312 k-points): 7 s on 16 vCPUs (AMD EPYC).", "Together these used 11 vCPU-minutes."]}}